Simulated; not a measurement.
{"formula": "C8H11Cl2O2PPd", "space_group": "P-1", "property": "band gap", "method": {"name": "HSE06, without phonons or spin–orbit coupling, but for the values that name the coupling", "program": "dft", "known_error": ""}, "notes": ["If this gap lies between the filled and the empty d levels of Pd, excitations within that shell can absorb light far below it.", "Coordinates of k are in the reciprocal axes of the conventional cell."], "values": {"band_gap_eV": 3.84, "gap_type": "indirect, but nearly direct", "valence_top_at": "zone-boundary point k = (0, 0, 0.5)", "conduction_bottom_at": "zone-boundary point k = (0, 0.5, 0)", "least_direct_gap_eV": 3.85, "least_direct_gap_at": "zone-boundary point k = (0, 0.5, 0)", "band_gap_with_spin_orbit_eV": 3.81}, "structure": {"cell": {"a": 6.848, "b": 8.88, "c": 9.804, "alpha": 87.4, "beta": 91.5, "gamma": 69.54}, "sites": [["Pd", "2i", 0.1008, 0.3758, 0.1471], ["H", "2i", 0.0622, 0.576, 0.5606], ["H", "2i", 0.0881, 0.1055, 0.8009], ["H", "2i", 0.0924, 0.6979, 0.4185], ["H", "2i", 0.1682, 0.0114, 0.6441], ["H", "2i", 0.227, 0.9971, 0.0279], ["H", "2i", 0.2634, 0.6617, 0.5665], ["H", "2i", 0.2712, 0.4164, 0.8044], ["H", "2i", 0.3498, 0.9685, 0.7865], ["H", "2i", 0.3705, 0.9378, 0.4612], ["H", "2i", 0.3432, 0.3161, 0.5716], ["H", "2i", 0.4866, 0.26, 1.0047], ["C", "2i", 0.1048, 0.6794, 0.5292], ["C", "2i", 0.187, 0.9965, 0.7553], ["C", "2i", 0.2802, 0.9828, 0.2464], ["C", "2i", 0.3227, 0.928, 0.1151], ["C", "2i", 0.402, 0.8952, 0.3595], ["C", "2i", 0.3959, 0.3031, 0.7903], ["C", "2i", 0.4359, 0.248, 0.6599], ["C", "2i", 0.4842, 0.7847, 0.0968], ["P", "2i", 0.0663, 0.1672, 0.2573], ["O", "2i", 0.0419, 0.177, 0.4177], ["O", "2i", 0.1337, 0.8603, 0.8054], ["Cl", "2i", 0.1377, 0.6117, 0.0305], ["Cl", "2i", 0.3518, 0.3665, 0.31]], "relaxed_in": "r²SCAN+rVV10", "starting_structure": "a measured one from the Crystallography Open Database"}, "ground_state": {"method": "r²SCAN+rVV10", "program": "dft", "energy_above_hull_meV_per_atom": 154, "band_gap_eV": 2.6, "magnetic_order": "none"}, "notes_on_the_results": {"notes": ["The gap with spin–orbit coupling is HSE06's, less the 0.03 eV that the coupling takes from the gap in r²SCAN on this structure."]}, "run_times": {"this_property": ["HSE06 single point with band energies (50 atoms, 24 k-points, bands at 7 k-points): 36 s on 32 vCPUs (Intel Xeon).", "r²SCAN single point, 2 runs (50 atoms): 8 s (24 k-points) and 18 s (80 k-points) on 16 vCPUs (AMD EPYC).", "r²SCAN single point with band energies, 3 runs (50 atoms, 24 k-points): from 12 s (bands at 15 k-points) to 23 s (bands at 77 k-points) on 16 vCPUs (AMD EPYC), summing to 57 s.", "r²SCAN+SOC single point with band energies (50 atoms, 24 k-points, with a search for the band edges over many further k-points): 26 s on 16 vCPUs (AMD EPYC).", "Together these used 48 vCPU-minutes.", "Of these, the runs added for a study of the band edges with spin–orbit coupling (methods run: r²SCAN, r²SCAN+SOC) used 29 vCPU-minutes.", "A calculation may also rest on runs that weren't added for it."]}}